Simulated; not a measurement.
{"formula": "BaZrGe3O9", "space_group": "P-6c2", "property": "second-order optical susceptibility", "method": {"name": "r²SCAN perturbation theory to third order, for the electrons at low frequency with the ions held", "program": "The DFT code, with our own scripts for the figures over directions", "known_error": "In our tests on 17 crystals with gaps over 1.5 eV in r²SCAN, a main entry was typically 15% from the one measured with infrared light and at worst 3 times it, in NaNO₂, and small entries were far rougher."}, "notes": ["The response has local fields but no excitons, and keeps r²SCAN's own gap, which is about 4.4 eV on its k-mesh, though a mesh can miss the band edges.", "d is half of χ⁽²⁾, in Voigt's notation with x along a and z along c. Symmetry, and Kleinman's at low frequency, gives the entries that aren't listed, and all change sign in the inverted crystal.", "A powder's d is Kurtz and Perry's root mean square over orientations, which ignores phase matching. The largest d is a size, without its sign.", "Miller's ratio is the powder's d over the cube of the mean linear susceptibility.", "A direction in square brackets is a lattice vector's.", "The remaining notes are on the crystal's structure and ground state.", "The gap in r²SCAN is typically 20 to 30% too narrow, by our tests."], "structure": {"cell": {"a": 6.947, "c": 10.492}, "sites": [["Ba", "2a", 0, 0, 0], ["Zr", "2c", "1/3", "2/3", 0], ["Ge", "6k", 0.4386, 0.0428, 0.25], ["O", "6k", 0.4021, 0.2772, 0.25], ["O", "12l", 0.0979, 0.4059, 0.1118]], "relaxed_in": "r²SCAN", "starting_structure": "a calculated one from the Open Quantum Materials Database"}, "values": {"powder_d_pm_per_V": 0.02, "largest_d_with_pump_and_harmonic_polarised_alike_pm_per_V": 0.03, "light_polarised_for_that_d": "along [1 −1 0]", "d_pm_per_V": {"d22": -0.03}, "refractive_indices_for_light_polarised": {"across c": 1.753, "along c": 1.781}, "miller_ratio_pm_per_V": 0.002}, "ground_state": {"method": "r²SCAN", "program": "dft", "energy_above_hull_meV_per_atom": 12, "magnetic_order": "none"}, "run_times": {"this_property": ["r²SCAN DFPT Raman tensors and χ⁽²⁾ with their ground state (28 atoms, 18 k-points, further k-points of its own for the field's response): 5.6 min on 16 vCPUs (Intel Xeon)."]}}